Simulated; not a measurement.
{"formula": "Li4RhGeO6", "space_group": "C2", "property": "relaxed structure and formation energy", "method": {"name": "r²SCAN", "program": "dft", "known_error": "On oxides and halides in our tests, it missed measured formation enthalpies by 0.07 eV per atom and volumes by 1% on average. Its competing phases and elements may have used any of our builds. Put on one zero, their energies agreed within 0.13 meV per atom in nine of ten, but about one magnetic run in fifty ended in another state."}, "notes": ["A learned potential took the relaxation's first steps, and DFT finished it. No distortion of lower symmetry was looked for, except any that an order of spins or orbitals brings, so the crystal may be unstable against one.", "The hull is built from a list of measured and predicted phases of these elements, in the same method. Most of those were relaxed by a learned potential and then loosely by DFT, which in a few left the potential's cell as it was.", "In our tests the cohesive energies of 22 transition metals missed by 0.4 eV per atom on average, and a compound carries its elements' errors in proportion.", "A label such as Li1 counts that element's sites, in the structure's order.", "The formation energy is relative to bcc Li, fcc Rh, diamond Ge and O₂ molecules.", "Our list of phases has no other structure of this formula, so none was compared.", "Its gap is called direct or indirect in the zone of the magnetic cell, which is twice as large as the crystal's primitive cell and folds its bands.", "The calculation leaves out spin–orbit coupling, which is strong on Rh, and can change or remove the moments, and with them the order and any gap.", "r²SCAN can choose the wrong magnetic order, or give one to a crystal that really has none."], "caution": "Some of these results are doubtful; see the notes after them.", "values": {"formation_energy_eV_per_atom": -1.858, "energy_above_hull_meV_per_atom": 2, "cohesive_energy_eV_per_atom": 4.58, "band_gap_eV": 0.29, "gap_is_direct": false, "least_direct_gap_eV": 0.31, "density_g_per_cm3": 4.76, "volume_Å3_per_atom": 8.7, "magnetic_order": "antiferromagnetic", "kind_of_order_is_decided_in_this_method": false, "net_moment_μB_per_formula_unit": 0.0, "dimensions_of_bonding": 3, "is_polar": true, "nearest_neighbours_Å": {"Ge–O": 1.89, "Rh–O": 1.95, "Li–O": 2.04}, "neighbours": {"Li1, Li2 and Li3": "6 O at 2.04 to 2.24 Å [LiO₆ octahedron, angles 80 to 99°]", "Li4": "6 O (2 at 2.06, 2 at 2.10 and 2 at 2.11 Å) [LiO₆ octahedron, angles 81 to 96°]", "Rh": "6 O (2 at 1.95, 2 at 2.02 and 2 at 2.03 Å) [RhO₆ octahedron, angles 81 to 95°]", "Ge": "6 O (2 at 1.89, 2 at 1.91 and 2 at 1.92 Å) [GeO₆ octahedron, angles 86 to 93°]", "O1, O2 and O3": "1 Ge at 1.89 to 1.92 Å, 1 Rh at 1.95 to 2.03 Å and 4 Li at 2.04 to 2.24 Å"}, "shortest_distances_of_other_pairs_Å": {"Li–Li": 2.77, "Li–Ge": 2.85, "Li–Rh": 2.89, "Rh–Ge": 2.9}, "lowest_mixture_of_other_formulas": [{"formula": "Li2RhO3", "space_group": "C2/m", "share_of_atoms": 0.5, "formation_energy_eV_per_atom": -1.586, "structure_is_from": "the Materials Project"}, {"formula": "Li2GeO3", "space_group": "C2/c", "share_of_atoms": 0.5, "formation_energy_eV_per_atom": -2.133, "structure_is_by_analogy": true}], "energy_above_that_mixture_meV_per_atom": 2}, "structure": {"cell": {"a": 5.076, "b": 8.671, "c": 5.055, "beta": 110.15}, "sites": [["Li", "2a", 0, 0, 0], ["Li", "2a", 0, 0.3198, 0], ["Li", "2a", 0, 0.6478, 0], ["Li", "2b", 0, 0.1517, 0.5], ["Rh", "2b", 0, 0.485, 0.5], ["Ge", "2b", 0, 0.8233, 0.5], ["O", "4c", 0.2224, 0.6622, 0.7273], ["O", "4c", 0.2364, 0.8315, 0.2748], ["O", "4c", 0.2415, 0.9744, 0.7302]], "relaxed_in": "r²SCAN", "before_relaxation": {"source": "a calculated one from the Open Quantum Materials Database", "space_group": "C2", "cell": {"a": 5.062, "b": 8.749, "c": 5.036, "beta": 109.91}, "sites": [["Li", "2a", 0, 0, 0], ["Li", "2a", 0, 0.3211, 0], ["Li", "2a", 0, 0.6576, 0], ["Li", "2b", 0, 0.1594, 0.5], ["Rh", "2b", 0, 0.4924, 0.5], ["Ge", "2b", 0, 0.8268, 0.5], ["O", "4c", 0.2263, 0.6665, 0.7326], ["O", "4c", 0.2364, 0.8319, 0.2715], ["O", "4c", 0.2434, 0.9804, 0.7312]]}}, "notes_on_the_results": {"notes": ["Through their 6 O, Li1 to Li3 each share edges with 8 Li, 2 Rh and 2 Ge, and corners with 2 Li (Li–O–Li 170 to 172°), 2 Rh and 2 Ge. Through its 6 O, Li4 shares edges with 6 Li, 3 Rh and 3 Ge, and corners with 6 Li (Li–O–Li 170 to 172°). Through its 6 O, Rh shares edges with 9 Li and 3 Ge, and corners with 6 Li. Through its 6 O, Ge shares edges with 9 Li and 3 Rh, and corners with 6 Li.", "The Li₂GeO₃ in the mixture lies 5 meV per atom below a measured form, which is in space group Cmc2_1 (COD 8103600).", "The magnetic order is undecided, since the lowest states are too close to rank with confidence.", "The gap depends on the order: in r²SCAN and on the same k-points, another state, with a net moment of 1.0 μB per formula unit, has no gap.", "Without a U, the gap in r²SCAN of a compound with moments on an open d shell can be several times too narrow."]}, "run_times": {"relaxation_and_ground_state": ["The learned potential PET-MAD, first guess at the structure, which DFT may not use (12 atoms): 12 s on 4 vCPUs (AMD EPYC).", "r²SCAN single point, 2 runs (12 atoms): 8 s (256 k-points, light settings) and 17 s (100 k-points, spin-polarised) on 4 vCPUs.", "r²SCAN single point, 15 runs: from 4 s (12 atoms, 256 k-points, spin-polarised, light settings) to 63 s (24 atoms, 384 k-points, spin-polarised) on 16 vCPUs, summing to 3.7 min.", "r²SCAN relaxation, 2 runs (12 atoms, 360 k-points): 13 s (6 steps) and 58 s (spin-polarised, 10 steps) on 16 vCPUs (Intel Xeon).", "r²SCAN single point with band energies, 2 runs (24 atoms, 384 k-points, spin-polarised): 20 s (bands at 24 k-points) and 79 s (bands at 181 k-points) on 16 vCPUs.", "Together these used 1.8 vCPU-hours."]}}